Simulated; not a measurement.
{"formula": "MnVO4", "space_group": "Cmcm", "property": "Bader charges", "method": {"name": "r²SCAN+U (U = 1.7 eV on Mn and 1 eV on V), with Bader's analysis of the density", "program": "our DFT code", "known_error": "In our tests on over 100 crystals, our DFT code's and VASP's mean charges of an element differed by 0.01 e in the median, and by about 0.3 e at most, in perchlorates, where our DFT code's match a calculation with all the electrons."}, "notes": ["Sites are numbered by element in the order of the structure's list, and are given only where an element's atoms differ by 0.05 e or more.", "A Bader charge is not an oxidation state: in a salt it's usually smaller, and in an alloy it also counts how the atoms share the space.", "Our own script averages the atoms' charges, and gives any maximum of the density on a bond between two like atoms of a non-metal or metalloid to those atoms.", "The remaining notes are on the crystal's structure and ground state.", "In our tests on oxides, the gap in r²SCAN with a U missed measured ones by 0.5 eV on average, and was about as often too wide as too narrow.", "r²SCAN+U can choose the wrong magnetic order, or give one to a crystal that really has none."], "caution": "The crystal's structure or ground state is in some doubt; see the notes after the results.", "values": {"mean_charges_e": {"Mn": 1.92, "V": 2.3, "O": -1.06}, "charges_of_unlike_sites_e": {"O1": -0.98, "O2": -1.13}, "mean_basin_volumes_Å3": {"Mn": 7.9, "V": 7.6, "O": 14.1}}, "structure": {"cell": {"a": 5.591, "b": 8.122, "c": 6.339}, "sites": [["Mn", "4a", 0, 0, 0], ["V", "4c", 0, 0.3521, 0.25], ["O", "8f", 0, 0.2286, 0.0365], ["O", "8g", 0.2425, 0.9739, 0.25]], "relaxed_in": "r²SCAN+U (U = 1.7 eV on Mn and 1 eV on V)", "starting_structure": "a calculated one from the Materials Project"}, "ground_state": {"method": "r²SCAN+U", "program": "our DFT code", "energy_above_hull_meV_per_atom": 19, "magnetic_order": "antiferromagnetic"}, "notes_on_the_results": {"notes": ["The remaining notes are on the crystal's structure and ground state.", "Another structure of this formula, one from the Materials Project in space group Imma, lies 13 meV per atom below the crystal."]}, "run_times": {"this_property": ["Our DFT code, r²SCAN+U single point with Bader charges (24 atoms, 144 k-points, spin-polarised): 39 s on 16 vCPUs (AMD EPYC)."]}}